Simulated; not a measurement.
{"formula": "AgRe2O8", "space_group": "P-1", "property": "refractive index and optical absorption", "method": {"name": "r²SCAN+rVV10 by independent particles, moved to HSE06's gap, without excitons, local fields, phonons or spin–orbit coupling", "program": "dft", "known_error": "We have no test on magnets, and in our tests on 54 other crystals with direct gaps over 1.2 eV, it missed the refractive index measured below the gap by 3% on average."}, "notes": ["The onsets share the error of HSE06's gap. We have no test on such magnets, and in our tests on 44 magnetic insulators of 3d metals HSE06 missed the measured gap by 0.7 eV on average.", "Coordinates of k are in the reciprocal axes of the conventional cell.", "The remaining notes are on the crystal's structure and ground state.", "Without a U, the gap in r²SCAN+rVV10 of a compound with moments on an open d shell can be several times too narrow.", "r²SCAN+rVV10 can choose the wrong magnetic order, or give one to a crystal that really has none."], "caution": "Some of these results are doubtful; see the notes after them.", "structure": {"cell": {"a": 5.206, "b": 5.287, "c": 7.301, "alpha": 93.55, "beta": 91.26, "gamma": 115.86}, "sites": [["Ag", "1a", 0, 0, 0], ["Re", "2i", 0.3276, 0.6652, 0.2631], ["O", "2i", 0.0403, 0.3517, 0.174], ["O", "2i", 0.3042, 0.957, 0.1764], ["O", "2i", 0.3236, 0.6893, 0.4963], ["O", "2i", 0.3551, 0.3325, 0.7996]], "relaxed_in": "r²SCAN+rVV10", "starting_structure": "a calculated one, made by putting other elements into a structure from the Materials Project or the Crystallography Open Database and relaxing it with the learned potential PET-OMat"}, "values": {"refractive_index_at_long_wavelengths": 2.02, "electronic_permittivity": 4.1, "refractive_index_at_589_nm": 2.13, "refractive_index_at_589_nm_by_polarisation": {"at 46° from c": 2.01, "at 41° from b": 2.18, "at 41° from a": 2.18}, "birefringence_at_long_wavelengths": 0.121, "birefringence_at_589_nm": 0.171, "abbe_number": null, "onset_of_direct_absorption_at_1_per_μm_eV": 2.4, "onset_above_band_gap_eV": 0.31, "onset_of_direct_absorption_at_10_per_μm_eV": 3.37, "direct_absorption_at_589_nm_per_μm": 0, "efficiency_of_an_ideal_solar_cell_0.5_μm_thick_by_direct_absorption_percent": 9.2}, "ground_state": {"method": "r²SCAN+rVV10", "program": "dft", "energy_above_hull_meV_per_atom": 59, "magnetic_order": "ferromagnetic", "kind_of_order_is_decided_in_this_method": false}, "notes_on_the_results": {"notes": ["Every transition is moved up by 1.31 eV, which makes the least direct gap 2.27 eV, as in HSE06. The band gap in HSE06 is 2.09 eV, and without a phonon or the flip of a spin nothing is absorbed between the two.", "The transition across r²SCAN+rVV10's least direct gap, at the zone-boundary point k = (0.5, 0, −0.5), is forbidden or nearly so: its Kane energy 2|p|²/m is under 0.01 eV. No transition at that point up to 3.0 eV higher has a mean Kane energy of 1 eV.", "Some polarisation reaches 1 per μm at 2.34 eV, but from 2.74 to 2.96 eV none does, and only at 3.04 eV do they all. The first polarisation lies at 25° from a and the last at 42° from c, 65° apart. In between, the strongest absorption falls back to 0.00 per μm, at 2.85 eV.", "Up to 9 eV, the mean ε₂, smoothed by 0.1 eV, has peaks of 0.28 at 2.6 eV, 1.9 at 3.8 eV, 5.5 at 6.6 eV and 5.0 at 8.7 eV.", "The mean index rises by 0.0822 from 656 to 486 nm, for an Abbe number of 13.7, which doesn't count, since the crystal absorbs at or near those wavelengths.", "Sunlight (AM1.5G) offers 12.7 mA/cm² above the band gap of 2.09 eV, of which a film 500 nm thick on a mirror, with no reflection at its front, absorbs 5.7 by direct transitions. With only the radiative loss of a perfect absorber with that gap, a film's efficiency would be 9.2%. That is as uncertain as the absorption near the edge.", "The shift exceeds the gap that it corrects, so the strength of the absorption near the edge is uncertain. Where that absorption is strong, the index is uncertain too, even at long wavelengths. In a magnet one shift for all transitions is crude, and those within an ion's own shell, which colour many such crystals, are missing. Local fields would lower the index and the absorption most for light polarised perpendicular to its layers. In our tests on four layered semiconductors, that index less the one within the layers was 0.2 to 0.6 too high, so a large birefringence may be half the real one, and a small one many times too small or of the wrong sign. If p, d or f levels of Re form a band edge, spin–orbit coupling mixes them, which can brighten a weak or forbidden transition, though not one that parity forbids, and can shrink the spread between polarisations.", "A weaker band lies below the main absorption, and the onset at 1 per μm may be either's.", "The remaining notes are on the crystal's structure and ground state.", "The crystal's relaxation began in space group P-3 with 11 atoms in the primitive cell, and didn't keep that symmetry.", "The magnetic order is undecided, since the lowest states are too close to rank with confidence."]}, "run_times": {"this_property": ["HSE06 single point with band energies (11 atoms, 48 k-points, bands at 5 k-points, spin-polarised): 23 s on 16 vCPUs (AMD EPYC).", "r²SCAN+rVV10 single point with independent-particle optics (11 atoms, 245 k-points, 97 bands, k·p interpolation between the k-points, spin-polarised): 59 s on 16 vCPUs (Intel Xeon).", "r²SCAN+rVV10 single point with independent-particle optics (11 atoms, 245 k-points, 1 k-point for the optics, 26 empty bands, spin-polarised): 34 s on 16 vCPUs (Intel Xeon).", "Together these used 31 vCPU-minutes."]}}